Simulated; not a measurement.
{"formula": "C4H9ClO2S", "space_group": "P2_1/c", "property": "relaxed structure and formation energy", "method": {"name": "r²SCAN+rVV10", "program": "dft", "known_error": "On molecular and organic crystals with hydrogen in our tests, none with a Hubbard U, it put 14 formation energies 0.1 eV per atom below their measured enthalpies, and made volumes 5% too small, on average. Its competing phases and elements may have used any of our builds. Put on one zero, their energies agreed within 0.13 meV per atom in nine of ten, but about one magnetic run in fifty ended in another state."}, "notes": ["The hull is built from a list of measured and predicted phases of these elements, in the same method. Most of those were relaxed by a learned potential and then loosely by DFT, which in a few left the potential's cell as it was.", "The formation energy leaves out zero-point energy, which matters with so much hydrogen.", "The cohesive energy is relative to free atoms, and not to free molecules.", "An organic compound can lie far above the hull and still keep, since its bonds change only over high barriers.", "The groups are judged by their atoms' distances, and leave out bonds to metals.", "A label such as C1 counts that element's sites, in the structure's order.", "The formation energy is relative to graphite, H₂ molecules, O₂ molecules, orthorhombic S₈ and Cl₂ molecules.", "Our list of phases has no other structure of this formula, so none was compared.", "In a crystal of molecules, the gap in r²SCAN+rVV10 was typically 35 to 45% narrower than by G₀W₀ in our tests."], "structure": {"cell": {"a": 6.951, "b": 7.272, "c": 14.291, "beta": 110.34}, "sites": [["C", "4e", 0.2219, 0.2372, 0.2576], ["C", "4e", 0.2126, 0.2189, 0.5611], ["C", "4e", 0.2289, 0.5824, 0.1772], ["C", "4e", 0.2771, 0.0882, 0.0481], ["H", "4e", 0.0568, 0.2393, 0.7255], ["H", "4e", 0.047, 0.2102, 0.5458], ["H", "4e", 0.0627, 0.5657, 0.1464], ["H", "4e", 0.2333, 0.5987, 0.4473], ["H", "4e", 0.2603, 0.0924, 0.256], ["H", "4e", 0.2871, 0.2098, 0.8334], ["H", "4e", 0.2554, 0.1233, 0.5122], ["H", "4e", 0.2785, 0.6387, 0.2526], ["H", "4e", 0.2853, 0.6668, 0.129], ["O", "4e", 0.1887, 0.0324, 0.9553], ["O", "4e", 0.3937, 0.5029, 0.6154], ["S", "4e", 0.3456, 0.1396, 0.6859], ["Cl", "4e", 0.2805, 0.6534, 0.919]], "relaxed_in": "r²SCAN+rVV10", "before_relaxation": {"source": "a measured one from the Crystallography Open Database", "space_group": "P2_1/c", "cell": {"a": 7.023, "b": 7.387, "c": 14.297, "beta": 107.92}, "sites": [["C", "4e", 0.2129, 0.2441, 0.2576], ["C", "4e", 0.2231, 0.2237, 0.5636], ["C", "4e", 0.2373, 0.5785, 0.1749], ["C", "4e", 0.2843, 0.0838, 0.0529], ["H", "4e", 0.0686, 0.2393, 0.727], ["H", "4e", 0.0762, 0.2175, 0.5498], ["H", "4e", 0.0914, 0.5692, 0.1476], ["H", "4e", 0.2311, 0.579, 0.4551], ["H", "4e", 0.2448, 0.1146, 0.2611], ["H", "4e", 0.2529, 0.2049, 0.8241], ["H", "4e", 0.2596, 0.1457, 0.5154], ["H", "4e", 0.2721, 0.6352, 0.2399], ["H", "4e", 0.2892, 0.6523, 0.1312], ["O", "4e", 0.2038, 0.0278, 0.9618], ["O", "4e", 0.3906, 0.5051, 0.6195], ["S", "4e", 0.3452, 0.143, 0.6857], ["Cl", "4e", 0.2728, 0.6505, 0.9168]]}}, "values": {"formation_energy_eV_per_atom": -0.449, "energy_above_hull_meV_per_atom": 104, "cohesive_energy_eV_per_atom": 4.09, "band_gap_eV": 5.03, "gap_is_direct": false, "least_direct_gap_eV": 5.04, "density_g_per_cm3": 1.54, "volume_Å3_per_atom": 9.96, "magnetic_order": "none", "covalent_groups_of_non_metals_per_formula_unit": {"C4H9O2S": 1}, "dimensions_of_bonding": 0, "is_polar": false, "nearest_neighbours_Å": {"H–O": 1.02, "C–H": 1.09, "C–O": 1.22, "C–S": 1.79, "H–Cl": 1.9}, "neighbours": {"C1 and C3": "3 H at 1.09 Å and 1 S at 1.79 Å", "C2": "2 H at 1.10 Å (110° apart), 1 C at 1.50 Å and 1 S at 1.79 Å (C–C–S 111°)", "C4": "2 O at 1.22 and 1.32 Å (125° apart) and 1 C at 1.50 Å", "H1, H2, H3, H5, H6, H7, H8 and H9": "1 C at 1.09 to 1.10 Å", "H4": "1 O at 1.02 Å, facing 1 Cl at 1.90 Å (O–H···Cl 172°)", "O1": "1 H at 1.02 Å and 1 C at 1.32 Å", "O2": "1 C at 1.22 Å", "S": "3 C at 1.79 Å", "Cl": "1 H at 1.90 Å"}, "lowest_mixture_of_other_formulas": [{"formula": "(H3O)Cl·2H2O", "space_group": "Cc", "share_of_atoms": 0.324, "formation_energy_eV_per_atom": -1.036, "structure_is_from": "the Materials Project"}, {"formula": "CH4", "space_group": "I-43m", "share_of_atoms": 0.294, "formation_energy_eV_per_atom": -0.258, "structure_is_from": "the Materials Project"}, {"formula": "C", "share_of_atoms": 0.176}, {"formula": "(H3O)Cl", "space_group": "R3m", "share_of_atoms": 0.147, "formation_energy_eV_per_atom": -0.969, "structure_is_from": "the Materials Project"}, {"formula": "S", "share_of_atoms": 0.059}], "energy_above_that_mixture_meV_per_atom": 104}, "measured": ["Measured at 130 K: a = 7.023 Å, b = 7.387 Å, c = 14.297 Å and β = 107.92° (Yoo et al., Organic & Biomolecular Chemistry, 2011; COD 7151744). The relaxed volume is 4.0% smaller. In the measured cell, the relaxed fractional coordinates put every atom but H within 0.13 Å of its measured place, and every H within 0.24 Å. A measured place of H is often rough, above all where it was found with X-rays, which hardly see H and put it too near the atom that it is bonded to.", "Measured: volume 10.38 Å³/atom (130 K, diffraction)."], "notes_on_the_results": {"notes": ["DFT reaches this structure both by itself and after a learned potential has taken the relaxation's first steps. No distortion of lower symmetry was looked for, except any that an order of spins or orbitals brings, so the crystal may be unstable against one.", "The strongest bonds, judged by their lengths, form separate C₄H₉O₂S groups and single Cl atoms, and the shortest contact between those is H–Cl at 1.90 Å. Between atoms other than H it is O–Cl at 2.92 Å.", "The relaxed crystal is itself among the listed phases, and the Materials Project or the COD lists a sample in its space group.", "No moments survive from a start with parallel spins.", "The band gap is indirect, from a point near k = (0.24, 0.24, −0.24) to the zone-boundary point k = (0.5, 0, 0). The least direct gap lies at the zone-boundary point k = (0.5, 0, 0). Here k is in the reciprocal axes of the conventional cell."]}, "run_times": {"relaxation_and_ground_state": ["The learned potential PET-MAD, first guess at the structure, which DFT may not use (68 atoms): 20 s on 4 vCPUs (Intel Xeon).", "r²SCAN+rVV10 single point, 2 runs (68 atoms, 18 k-points, spin-polarised): 12 to 27 s each on 16 vCPUs.", "r²SCAN+rVV10 relaxation, 4 runs (68 atoms): from 12 s (12 k-points, 6 steps) to 31 s (75 k-points, 2 steps) on 16 vCPUs, summing to 83 s.", "r²SCAN+rVV10 single point with band energies, 2 runs (68 atoms, 18 k-points): 19 s (bands at 56 k-points) and 28 s (bands at 68 k-points) on 16 vCPUs (AMD EPYC).", "Together these used 46 vCPU-minutes."]}}